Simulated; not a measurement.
{"formula": "La2RhAuC", "space_group": "P4/mmm", "property": "band gap", "method": {"name": "HSE06, without phonons or spin–orbit coupling", "program": "dft", "known_error": "In our tests HSE06 closed several narrow gaps, of up to 0.3 eV, and an optical one of 0.75 eV. A zero can also be false where the real crystal has a lower symmetry."}, "structure": {"cell": {"a": 5.357, "c": 3.87}, "sites": [["La", "2e", 0, 0.5, 0.5], ["Rh", "1a", 0, 0, 0], ["Au", "1c", 0.5, 0.5, 0], ["C", "1b", 0, 0, 0.5]], "relaxed_in": "r²SCAN", "starting_structure": "a calculated one from the Alexandria database"}, "values": {"band_gap_eV": 0.0, "band_gap_with_spin_orbit_eV": null}, "ground_state": {"method": "r²SCAN", "program": "dft", "energy_above_hull_meV_per_atom": 67, "band_gap_eV": 0.0, "band_gap_with_spin_orbit_eV": 0.0, "magnetic_order": "none"}, "notes_on_the_results": {"notes": ["HSE06 with spin–orbit coupling wasn't run, since so plain a metal would have no gap with it either."]}, "run_times": {"this_property": ["HSE06 single point with band energies (5 atoms, 175 k-points, bands at 7 k-points): 14 s on 16 vCPUs (AMD EPYC)."]}}